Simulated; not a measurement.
{"formula": "Ni3AlSi", "space_group": "C2/m", "property": "electric field gradients and quadrupole couplings", "method": {"name": "r²SCAN", "program": "our DFT code", "known_error": "In our tests on 74 crystals, 83 quadrupole couplings of various elements lay typically 10% from the measured ones, and within 25% four times in five, though small ones can be far off."}, "notes": ["The gradients are for atoms at rest. Vzz is the tensor's principal value of largest size. A coupling is the size of eQVzz/h, for the isotope's tabulated quadrupole moment Q (Stone, IAEA, INDC(NDS)-0833, 2021). A site's number counts its element's sites in the structure's order.", "The gradient at Ni1, Ni2, Ni3 and Ni4 is less sure than the known error says. In our repeats of gradients over 0.3 × 10²¹ V/m² that passed our other checks, our DFT code's and VASP's sizes differed by over a quarter at 17 of 48 sites of Ni and 12 of 44 of Ir, against 4% of all others."], "caution": "Some of these results are doubtful; see the notes after them.", "structure": {"cell": {"a": 12.879, "b": 3.774, "c": 4.892, "beta": 111.56}, "sites": [["Ni", "2a", 0, 0, 0], ["Ni", "2c", 0, 0, 0.5], ["Ni", "4i", 0.2114, 0, 0.1371], ["Ni", "4i", 0.3819, 0, 0.6378], ["Al", "4i", 0.4121, 0, 0.1609], ["Si", "4i", 0.194, 0, 0.619]], "relaxed_in": "r²SCAN", "starting_structure": "a calculated one from the Alexandria database"}, "values": {"sites": {"Ni1": {"Vzz_1e21_V_per_m2": 2.36, "asymmetry": 0.75, "isotope": "61Ni", "quadrupole_coupling_size_MHz": 9.26, "highest_NQR_line_MHz": 5.05}, "Ni2": {"Vzz_1e21_V_per_m2": -4.2, "asymmetry": 0.67, "isotope": "61Ni", "quadrupole_coupling_size_MHz": 16.4, "highest_NQR_line_MHz": 8.81}, "Ni3": {"Vzz_1e21_V_per_m2": -2.54, "asymmetry": 0.16, "isotope": "61Ni", "quadrupole_coupling_size_MHz": 9.95, "highest_NQR_line_MHz": 5.0}, "Ni4": {"Vzz_1e21_V_per_m2": 0.94, "asymmetry": 0.09, "isotope": "61Ni", "quadrupole_coupling_size_MHz": 3.66, "highest_NQR_line_MHz": 1.83}, "Al": {"Vzz_1e21_V_per_m2": 0.44, "asymmetry": 0.56, "Vzz_axis": "towards a neighbouring Ni", "isotope": "27Al", "quadrupole_coupling_size_MHz": 1.56, "highest_NQR_line_MHz": 0.445}, "Si": {"Vzz_1e21_V_per_m2": 2.53, "asymmetry": 0.37}}}, "ground_state": {"method": "r²SCAN", "program": "our DFT code", "energy_above_hull_meV_per_atom": 45, "magnetic_order": "none"}, "notes_on_the_results": {"notes": ["By Löwdin's projections, Al's p orbital along the axis of Vzz holds 0.82 electrons, and the two across it 0.85 each on average. These counts move charge from anions to cations, so they compare only between sites with like neighbours, and to about 0.03 electron. In our tests an imbalance of under 0.2 electron followed the gradient poorly.", "At Ni1, Ni2, Ni3, Ni4 and Si, a coarser mesh of k-points may change the gradient by up to a quarter, or by 0.04 × 10²¹ V/m² where it is small."]}, "run_times": {"this_property": ["Our DFT code, r²SCAN single point with electric field gradients, 2 runs (10 atoms): 32 s (1,944 k-points) and 58 s (3,888 k-points) on 16 vCPUs (AMD EPYC).", "Our DFT code, r²SCAN single point (10 atoms, 960 k-points): 25 s on 16 vCPUs (AMD EPYC).", "Together these used 31 vCPU-minutes."]}}